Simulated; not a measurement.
{"material": "amorphous SiO₂/largely crystalline HfO₂ with an oxide layer of 75% Ca and 25% Ti", "family": "dipole layers between amorphous silica and largely crystalline hafnia", "design": {"dopant": "Ti", "codopant": "Ca", "share": 75}, "added_cations_1e14_per_cm2": {"Ca": 5.44, "Ti": 1.81}, "method": "Learned potentials made this structure. NEP89 quenched the two films, and PET-MAD relaxed them, and then, with every mass set to 25 u, melted the middle of the stack at 5000 K, held it at 3200 K for 4.5 ps, cooled it to 1400 K in 9 ps and then to 100 K, and relaxed it. r²SCAN at 500 eV (PAW, Γ point, dipole correction) then relaxed it for up to 12 steps, towards 0.12 eV/Å. Atoms tagged 0 stayed where the potentials put them, and those tagged 2 moved as one body. The undoped stacks' and crystalline oxides' values were calculated beforehand in the DFT code, with the same PAW files. A threshold shift is the vacuum step of a blank, which is the same stack with a layer of HfO₂, less this stack's.", "check_against_measurements": "This method missed its check: for six elements, differences between mean shifts were 0.32 V off, where 0.25 was allowed and predicting no change gives 0.44. That supports a large change's direction, and not its size. The other quantities are unchecked. No measured shift was compared for Ca. Measured with Ti alone, in other stacks: about +0.25 V for 1 nm of its oxide (Maeng et al., Applied Physics Letters 96, 082905, 2010).", "limits": "There is no silicon channel, gate metal or fixed charge, and the layer was put at the interface by hand. The potentials have no explicit long-range electrostatics. PET-MAD's energies favour large dipoles more than r²SCAN's do, so it probably exaggerates differences between layers. The slab's free faces can set its gap. The melt's height is fixed by an assumed volume for each oxide, which the added thickness mostly repeats.", "note": "This is one small glass. Its step scatters from glass to glass by 0.6 to 1.2 V, depending on the layer, so only the mean of many is a prediction. A state's shares are as the DFT code divides it among the atoms, and another division would give other shares.", "zero_of_the_shifts": "The blank only adds HfO₂ to HfO₂, which should shift nothing, yet its vacuum step lies 0.26 ± 0.05 V from that of the stack with no layer, for an unknown cause. So the zero of these shifts is unsure by about that much, and those from the blank were mostly more negative than the measured ones.", "threshold_shift_of_all_cells_V": {"mean": -0.563, "standard_error": 0.072, "cells": 128, "mean_from_the_stack_with_no_layer": -0.298}, "r2SCAN": {"vacuum_step_hafnia_less_silica_eV": -1.112, "slab_gap_eV": 3.812, "highest_filled_state_shares": {"O": 0.94, "Si": 0.01, "Hf": 0.01, "Ca": 0.01, "Ti": 0.03}, "lowest_empty_state_shares": {"O": 0.21, "Si": 0.01, "Hf": 0.01, "Ca": 0.01, "Ti": 0.76}, "threshold_shift_V": 0.364, "largest_force_left_eV_per_angstrom": 0.6, "dopants": {"Ca": {"effective_coordination_number": 5.39, "oxygen_bond_angstrom": 2.365, "share_of_its_oxygens_on_Si": 0.53, "share_of_its_oxygens_on_Hf": 0.6}, "Ti": {"effective_coordination_number": 3.79, "oxygen_bond_angstrom": 1.821, "share_of_its_oxygens_on_Si": 0.38, "share_of_its_oxygens_on_Hf": 0.5}}, "Si_O_Si_bridges": 40, "oxygens_on_one_Si": 15, "O_O_bonds": 0}, "structure_from_the_learned_potentials": {"cell_angstrom": [10.5, 10.5, 29.0], "elements": "O Si Si O Si Si O O O O O O O O Si Si O Si O O Si O Si O O O O O O O O O Si Si Si Si O Si O O O O O O O O O Si Si Si O O Si O Si Si Si O O Si O Si O O O O O O O O Si O O O O Hf O Hf Hf O O Hf O O Hf O O O O O O O O O Hf O O O O Hf Hf O Hf Hf Hf O O Hf O Hf O O Hf Hf Hf O Hf O Hf Hf O Hf O O O O O O O O O O O O Hf O O Hf O O Hf Hf O O Ca O O O O Ca O O Ca Ti Ca O O Ti Ca Ca O O", "tags": "001111010100100111101010100001111000001110011111100001000101111000001001212112212111211222221112121212211222212222211212111111122121111222211212111111111111111111", "positions_angstrom": [[3.792, 8.636, 7.879], [7.759, 6.128, 6.146], [9.948, 1.169, 9.746], [7.259, 9.493, 11.66], [0.311, 8.547, 9.25], [2.105, 7.279, 11.57], [2.529, 9.743, 5.95], [3.895, 4.76, 9.937], [0.84, 8.974, 7.754], [9.67, 7.384, 9.178], [9.82, 1.981, 8.282], [0.315, 0.647, 6.262], [1.522, 7.878, 10.14], [5.934, 2.507, 5.856], [5.158, 8.145, 8.621], [7.34, 0.592, 11.483], [7.58, 3.938, 12.08], [3.192, 1.16, 9.259], [7.247, 1.35, 12.922], [5.305, 6.587, 8.238], [3.285, 7.126, 15.467], [7.894, 6.068, 7.757], [4.562, 5.294, 11.356], [7.062, 10.428, 5.81], [6.596, 3.274, 9.707], [6.581, 5.103, 5.698], [7.075, 1.338, 8.008], [5.059, 8.904, 5.573], [7.426, 7.683, 5.737], [5.284, 8.422, 10.204], [3.555, 5.687, 14.776], [5.988, 1.015, 10.642], [7.21, 4.485, 10.618], [0.003, 4.905, 6.285], [1.467, 10.311, 7.035], [2.9, 5.617, 6.079], [6.392, 8.9, 7.878], [5.436, 4.038, 6.164], [2.899, 0.394, 13.712], [6.209, 7.434, 12.768], [8.496, 1.141, 10.522], [0.161, 3.307, 6.132], [8.515, 2.015, 5.959], [6.087, 5.636, 10.755], [2.206, 8.661, 12.438], [0.448, 1.966, 10.641], [3.053, 1.246, 10.787], [9.596, 10.193, 16.103], [6.113, 1.818, 9.219], [7.073, 1.446, 6.39], [10.377, 5.223, 7.884], [4.625, 1.343, 8.587], [3.629, 8.592, 6.243], [8.611, 5.024, 9.985], [6.535, 8.962, 6.239], [9.963, 1.967, 6.662], [4.356, 5.309, 8.503], [3.61, 8.508, 14.634], [9.2, 5.596, 5.564], [3.36, 9.402, 13.298], [4.73, 9.62, 12.441], [5.851, 8.599, 11.768], [10.285, 10.019, 9.745], [1.372, 5.433, 5.611], [4.016, 4.548, 5.492], [2.956, 5.472, 7.705], [5.168, 4.098, 7.779], [2.117, 0.875, 8.109], [9.178, 9.435, 17.6], [3.246, 7.139, 5.672], [9.157, 5.873, 8.737], [1.122, 6.203, 12.249], [4.321, 7.449, 23.508], [2.97, 1.424, 18.181], [0.823, 10.263, 23.463], [6.273, 10.343, 19.37], [4.312, 9.465, 19.87], [0.823, 3.643, 21.973], [4.323, 8.895, 21.986], [0.598, 1.146, 19.448], [6.075, 5.058, 21.491], [4.168, 7.971, 18.384], [2.258, 6.955, 18.693], [4.576, 6.338, 19.462], [4.322, 3.642, 21.975], [6.094, 8.79, 18.039], [2.899, 4.31, 17.476], [6.075, 10.308, 21.501], [0.822, 5.009, 23.448], [7.82, 10.262, 23.462], [7.825, 5.01, 23.448], [2.573, 5.057, 21.492], [7.828, 3.872, 19.84], [7.581, 6.272, 19.055], [2.279, 0.088, 19.419], [7.82, 2.205, 23.504], [4.105, 2.638, 15.69], [7.82, 7.45, 23.506], [2.086, 3.459, 13.317], [6.072, 6.305, 23.078], [10.03, 3.16, 15.82], [4.32, 2.203, 23.506], [0.823, 8.897, 21.988], [2.662, 5.108, 19.279], [9.466, 5.068, 19.192], [2.573, 2.528, 21.691], [9.573, 7.782, 21.696], [7.822, 8.896, 21.987], [9.571, 10.309, 21.506], [6.093, 4.986, 19.402], [6.072, 7.782, 21.695], [2.572, 10.309, 21.504], [9.572, 6.304, 23.078], [9.571, 1.061, 23.087], [2.572, 6.304, 23.078], [9.885, 6.84, 18.151], [2.566, 3.896, 15.154], [0.822, 2.205, 23.503], [9.543, 10.458, 19.458], [6.072, 1.058, 23.085], [0.756, 9.074, 19.688], [0.925, 8.114, 17.613], [4.456, 7.117, 16.607], [8.881, 9.466, 14.914], [0.818, 4.392, 19.756], [4.308, 3.746, 19.771], [7.934, 1.064, 19.348], [9.571, 2.53, 21.692], [4.326, 10.261, 23.46], [7.746, 3.46, 15.157], [4.323, 5.008, 23.448], [5.945, 4.146, 17.582], [9.437, 3.934, 17.573], [5.676, 1.295, 18.118], [7.894, 7.751, 17.766], [9.573, 5.057, 21.49], [6.07, 2.529, 21.692], [7.821, 3.644, 21.973], [2.573, 7.783, 21.696], [1.299, 2.356, 15.838], [4.311, 2.775, 17.698], [2.572, 1.06, 23.086], [7.898, 9.044, 19.887], [0.822, 7.449, 23.507], [4.416, 1.974, 12.575], [9.246, 5.648, 13.461], [9.9, 2.918, 13.612], [0.635, 4.805, 15.142], [1.788, 7.268, 16.049], [1.167, 1.567, 12.6], [9.237, 1.278, 16.331], [7.467, 6.931, 16.087], [2.586, 0.483, 16.028], [0.266, 4.917, 13.305], [7.602, 2.483, 17.663], [3.619, 6.64, 11.579], [2.692, 9.318, 17.821], [8.068, 2.952, 13.475], [8.124, 7.631, 13.941], [5.937, 5.359, 15.572], [0.674, 9.83, 16.295], [4.698, 4.154, 12.442]]}, "structure_after_r2SCAN": {"cell_angstrom": [10.5, 10.5, 29.0], "elements": "O Si Si O Si Si O O O O O O O O Si Si O Si O O Si O Si O O O O O O O O O Si Si Si Si O Si O O O O O O O O O Si Si Si O O Si O Si Si Si O O Si O Si O O O O O O O O Si O O O O Hf O Hf Hf O O Hf O O Hf O O O O O O O O O Hf O O O O Hf Hf O Hf Hf Hf O O Hf O Hf O O Hf Hf Hf O Hf O Hf Hf O Hf O O O O O O O O O O O O Hf O O Hf O O Hf Hf O O Ca O O O O Ca O O Ca Ti Ca O O Ti Ca Ca O O", "tags": "001111010100100111101010100001111000001110011111100001000101111000001001212112212111211222221112121212211222212222211212111111122121111222211212111111111111111111", "positions_angstrom": [[3.792, 8.636, 7.879], [7.759, 6.128, 6.146], [10.082, 1.112, 9.675], [7.56, 9.511, 11.532], [0.254, 8.555, 9.198], [2.172, 7.668, 11.471], [2.529, 9.743, 5.95], [3.85, 4.77, 9.933], [0.84, 8.974, 7.754], [9.658, 7.356, 9.209], [9.82, 1.981, 8.282], [0.315, 0.647, 6.262], [1.535, 7.991, 10.01], [5.934, 2.507, 5.856], [5.158, 8.145, 8.621], [7.592, 0.638, 11.461], [7.295, 3.938, 12.097], [3.14, 1.351, 9.283], [7.37, 1.375, 12.893], [5.305, 6.587, 8.238], [3.469, 7.552, 15.086], [7.894, 6.068, 7.757], [4.428, 5.404, 11.327], [7.062, 10.428, 5.81], [6.507, 3.31, 9.702], [6.581, 5.103, 5.698], [7.075, 1.338, 8.008], [5.059, 8.904, 5.573], [7.426, 7.683, 5.737], [5.404, 8.42, 10.199], [3.772, 6.218, 14.246], [6.265, 0.985, 10.56], [7.118, 4.525, 10.612], [0.003, 4.905, 6.285], [1.467, 10.311, 7.035], [2.9, 5.617, 6.079], [6.392, 8.9, 7.878], [5.436, 4.038, 6.164], [3.28, 0.849, 13.32], [6.425, 7.553, 12.752], [8.848, 1.37, 10.747], [0.161, 3.307, 6.132], [8.515, 2.015, 5.959], [5.985, 5.673, 10.783], [2.551, 9.171, 11.976], [0.947, 1.624, 10.28], [3.398, 1.777, 10.768], [10.031, 10.586, 15.603], [6.096, 1.83, 9.187], [7.073, 1.446, 6.39], [10.377, 5.223, 7.884], [4.625, 1.343, 8.587], [3.629, 8.592, 6.243], [8.545, 5.037, 9.992], [6.535, 8.962, 6.239], [9.963, 1.967, 6.662], [4.356, 5.309, 8.503], [3.688, 8.996, 14.345], [9.2, 5.596, 5.564], [3.631, 9.828, 12.973], [5.109, 9.842, 12.314], [6.098, 8.682, 11.689], [10.057, 9.955, 9.643], [1.372, 5.433, 5.611], [4.016, 4.548, 5.492], [2.956, 5.472, 7.705], [5.168, 4.098, 7.779], [2.117, 0.875, 8.109], [9.577, 9.818, 17.068], [3.246, 7.139, 5.672], [9.157, 5.873, 8.737], [1.038, 7.028, 12.405], [4.664, 7.934, 22.953], [3.339, 1.91, 17.63], [1.167, 10.748, 22.908], [6.594, 10.826, 18.809], [4.659, 9.948, 19.338], [1.166, 4.128, 21.418], [4.667, 9.38, 21.431], [0.954, 1.621, 18.874], [6.418, 5.543, 20.936], [4.509, 8.419, 17.902], [2.596, 7.415, 18.25], [4.915, 6.782, 18.94], [4.666, 4.127, 21.42], [6.418, 9.245, 17.513], [3.225, 4.758, 16.876], [6.418, 10.793, 20.946], [1.166, 5.494, 22.893], [8.164, 10.747, 22.908], [8.168, 5.495, 22.893], [2.916, 5.542, 20.937], [8.151, 4.312, 19.29], [7.904, 6.708, 18.55], [2.645, 0.584, 18.879], [8.164, 2.69, 22.949], [4.436, 3.057, 15.031], [8.164, 7.934, 22.952], [1.922, 4.25, 12.604], [6.415, 6.79, 22.523], [10.46, 3.481, 15.388], [4.664, 2.688, 22.951], [1.166, 9.382, 21.433], [3.003, 5.532, 18.71], [9.808, 5.499, 18.68], [2.917, 3.013, 21.136], [9.916, 8.267, 21.142], [8.166, 9.381, 21.432], [9.915, 10.794, 20.952], [6.413, 5.421, 18.837], [6.415, 8.267, 21.14], [2.915, 10.794, 20.949], [9.915, 6.788, 22.523], [9.914, 1.546, 22.532], [2.916, 6.789, 22.523], [10.212, 7.279, 17.719], [2.947, 4.356, 14.357], [1.166, 2.69, 22.948], [9.887, 10.959, 18.903], [6.415, 1.542, 22.53], [1.096, 9.568, 19.179], [1.232, 8.555, 17.211], [4.726, 7.539, 16.122], [9.346, 9.976, 14.334], [1.173, 4.819, 19.229], [4.634, 4.196, 19.207], [8.264, 1.524, 18.831], [9.915, 3.015, 21.138], [4.67, 10.746, 22.905], [8.081, 3.579, 14.925], [4.667, 5.493, 22.894], [6.257, 4.624, 17.007], [9.844, 4.338, 17.097], [6.006, 1.76, 17.547], [8.235, 8.216, 17.33], [9.917, 5.542, 20.936], [6.414, 3.014, 21.137], [8.165, 4.129, 21.419], [2.916, 8.268, 21.141], [1.733, 2.726, 15.005], [4.662, 3.276, 17.04], [2.916, 1.544, 22.531], [8.248, 9.513, 19.317], [1.166, 7.934, 22.952], [5.044, 2.142, 12.517], [9.19, 5.816, 13.199], [10.12, 3.162, 13.281], [0.956, 5.204, 14.769], [1.992, 7.586, 15.675], [1.527, 2.071, 12.324], [9.711, 1.643, 15.965], [7.866, 7.466, 15.607], [2.971, 0.889, 15.582], [0.379, 5.403, 13.043], [7.939, 2.982, 17.196], [3.537, 6.774, 11.457], [3.04, 9.762, 17.34], [8.314, 3.021, 13.308], [8.656, 8.029, 13.51], [6.275, 6.136, 14.733], [1.09, 10.207, 15.795], [4.496, 4.371, 12.557]]}, "run_times": ["melt and quench of 2 cells with the learned potential PET-MAD, 64 runs (162 atoms): 3,599 to 6,695 s each on 4 vCPUs (AMD EPYC, Intel Xeon).", "r²SCAN relaxation, 128 runs (162 atoms): 122 to 796 s each on 16 vCPUs (AMD EPYC, Intel Xeon).", "HSE06 single point, 4 runs (162 atoms): 448 to 781 s each on 16 vCPUs (AMD EPYC, Intel Xeon)."]}